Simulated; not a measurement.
{"formula": "Eu2Ir2GeC", "space_group": "Immm", "property": "orbital make-up of the electronic states", "method": {"name": "r²SCAN, with Löwdin's projections of the states", "program": "our DFT code", "known_error": "In our tests on 61 crystals, our DFT code and VASP agreed within 0.05 eV on a centre and 1 point on a share nine times in ten, but another choice of orbitals often changes a share by 10 to 60% of itself, and typically moves a centre by 0.1 eV, or by 0.3 for an early metal's d and 0.7 for a metal's p."}, "notes": ["Our DFT code projects the states on free atoms' orbitals, made orthogonal by Löwdin's method, and our own script averages over energy, so counts and shares are approximate.", "A shell's centre is the mean energy of the middle 80% of its filled states, over all its element's atoms, and its marks are the means around their 10% and 90% points. Its count includes its share of the bonds, so a formally empty shell has one too.", "Energies are from the Fermi level, and states are counted down to −12 eV, or −17 for Eu 5d, Ge 4s, Ge 4p and C 2p. A shell may have gaps between its marks, so its centre is a mean and needn't be a level. Weight in a distant band can pull a mark far out, and the centre too.", "Densities of states are of both spins, and are converged to about 5%, except beside narrow peaks and in dips. Those at the Fermi level are averaged over about 0.1 eV, so beside a steep edge they take in its tail.", "The rest of the states lies in shells that aren't named, such as most elements' outer s, or in no orbital, as between the atoms. Most metals' empty p shells aren't projected on, so their neighbours' counts and shares take in part of that weight.", "The d shell of Eu is wide enough to take in part of the neighbours' states, so its weight in the filled states and at the Fermi level can be too high.", "These states are calculated without spin–orbit coupling, which would split Eu 4f and Ir 5d.", "The remaining notes are on the crystal's structure and ground state.", "r²SCAN puts Eu's filled 4f levels too high, which narrows the gap of a compound of divalent Eu or closes it, and its volume can be 5% too small. It also binds trivalent Eu too weakly, by about 0.6 eV for each Eu atom beyond its usual error, in our test against measurement.", "r²SCAN can choose the wrong magnetic order in a metal."], "values": {"filled_shells": {"Eu 5d": {"electrons_per_atom": 1.5, "centre_eV": -3.32, "lower_mark_eV": null, "upper_mark_eV": -0.7}, "Eu 4f": {"electrons_per_atom": 6.8, "centre_eV": -0.3, "lower_mark_eV": -0.4, "upper_mark_eV": -0.2}, "Ir 5d": {"electrons_per_atom": 7.8, "centre_eV": -3.26, "lower_mark_eV": -5.8, "upper_mark_eV": -1.6}, "Ge 4s": {"electrons_per_atom": 1.4, "centre_eV": -9.52, "lower_mark_eV": -10.2, "upper_mark_eV": -4.9}, "Ge 4p": {"electrons_per_atom": 2.9, "centre_eV": -3.59, "lower_mark_eV": -5.7, "upper_mark_eV": -0.9}, "C 2p": {"electrons_per_atom": 3.1, "centre_eV": -4.58, "lower_mark_eV": -6.6, "upper_mark_eV": -1.3}}, "states_at_the_fermi_level_per_eV_per_atom": 0.59, "mean_states_per_eV_per_atom_in_ranges_from_the_fermi_level": {"−1.5 to 0 eV": 1.86, "−0.3 to 0 eV": null, "0 to 0.3 eV": 0.4, "0 to 1.5 eV": 0.58}, "shares_at_the_fermi_level_percent": {"Eu 4f": 63, "Ir 5d": 12, "Eu 5d": 10, "Ge 4p": 6, "C 2p": 4, "the rest": 4}, "states_at_the_fermi_level_per_eV_per_atom_of_its_element": {"Eu 5d": 0.18, "Eu 4f": 1.1, "Ir 5d": 0.21, "Ge 4s": 0.012, "Ge 4p": 0.21, "C 2p": 0.15}}, "structure": {"cell": {"a": 4.107, "b": 6.543, "c": 9.241}, "sites": [["Eu", "4i", 0, 0, 0.3091], ["Ir", "4g", 0, 0.2147, 0], ["Ge", "2b", 0, 0.5, 0.5], ["C", "2d", 0.5, 0, 0.5]], "relaxed_in": "r²SCAN", "starting_structure": "a calculated one, made by putting other elements into a structure from the Materials Project or the Crystallography Open Database and relaxing it with the learned potential PET-OMat"}, "ground_state": {"method": "r²SCAN", "program": "our DFT code", "energy_above_hull_meV_per_atom": 0, "magnetic_order": "ferromagnetic"}, "notes_on_the_results": {"notes": ["Part of Eu 5d lies far down, among the s bands, which pull its lower mark down to −9.3 eV, so that isn't given as a value.", "No value is given for the mean density of states from −0.3 to 0 eV, since the k-mesh may be too coarse for it.", "Within 1.5 eV of the Fermi level the density of states, per eV and atom and averaged over about 0.1 eV, is highest (8.56) at −0.30 eV. It stays above half of that from −0.42 to −0.18 eV. Within 1.5 eV of the Fermi level it is lowest (0.34) at −0.65 eV."]}, "run_times": {"this_property": ["Our DFT code, r²SCAN single point with density of states (6 atoms, 10×10×10 k-mesh, 19×19×19 k-mesh for the density of states, spin-polarised): 1.8 min on 16 vCPUs (Intel Xeon)."]}}